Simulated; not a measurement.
{"formula": "Ba2SrB18", "space_group": "P4/mmm", "property": "electric field gradients and quadrupole couplings", "method": {"name": "r²SCAN", "program": "dft", "known_error": "In our tests on 74 crystals, 83 quadrupole couplings of various elements lay typically 10% from the measured ones, and within 25% four times in five, though small ones can be far off."}, "notes": ["The gradients are for atoms at rest. Vzz is the tensor's principal value of largest size. A coupling is the size of eQVzz/h, for the isotope's tabulated quadrupole moment Q (Stone, IAEA, INDC(NDS)-0833, 2021). A site's number counts its element's sites in the structure's order."], "caution": "Some of these results are doubtful; see the notes after them.", "structure": {"cell": {"a": 4.242, "c": 12.727}, "sites": [["Ba", "2g", 0, 0, 0.3321], ["Sr", "1a", 0, 0, 0], ["B", "2h", 0.5, 0.5, 0.0668], ["B", "2h", 0.5, 0.5, 0.2631], ["B", "2h", 0.5, 0.5, 0.4013], ["B", "4o", 0.2052, 0.5, 0.5], ["B", "8t", 0.2047, 0.5, 0.1642]], "relaxed_in": "r²SCAN", "starting_structure": "a calculated one from the Materials Project"}, "values": {"sites": {"Ba": {"Vzz_1e21_V_per_m2": -0.06, "asymmetry": 0.0, "isotope": "137Ba", "quadrupole_coupling_size_MHz": 0.366, "highest_NQR_line_MHz": 0.183}, "Sr": {"Vzz_1e21_V_per_m2": -0.04, "asymmetry": 0.0, "isotope": "87Sr", "quadrupole_coupling_size_MHz": 0.302, "highest_NQR_line_MHz": 0.05}, "B1": {"Vzz_1e21_V_per_m2": -1.15, "asymmetry": 0.0, "Vzz_axis": "along c (towards a neighbouring B)", "isotope": "11B", "quadrupole_coupling_size_MHz": 1.13, "highest_NQR_line_MHz": 0.563}, "B2": {"Vzz_1e21_V_per_m2": -0.88, "asymmetry": 0.0, "Vzz_axis": "along c (towards a neighbouring B)", "isotope": "11B", "quadrupole_coupling_size_MHz": 0.859, "highest_NQR_line_MHz": 0.43}, "B3": {"Vzz_1e21_V_per_m2": -0.88, "asymmetry": 0.0, "Vzz_axis": "along c (towards a neighbouring B)", "isotope": "11B", "quadrupole_coupling_size_MHz": 0.864, "highest_NQR_line_MHz": 0.432}, "B4": {"Vzz_1e21_V_per_m2": -0.95, "asymmetry": 0.04, "Vzz_axis": "at right angles to c (towards a neighbouring B)", "isotope": "11B", "quadrupole_coupling_size_MHz": 0.934, "highest_NQR_line_MHz": 0.467}, "B5": {"Vzz_1e21_V_per_m2": -0.98, "asymmetry": 0.03, "Vzz_axis": "at right angles to c (towards a neighbouring B)", "isotope": "11B", "quadrupole_coupling_size_MHz": 0.966, "highest_NQR_line_MHz": 0.483}}}, "ground_state": {"method": "r²SCAN", "program": "dft", "energy_above_hull_meV_per_atom": 2, "magnetic_order": "none"}, "notes_on_the_results": {"notes": ["By Löwdin's projections, B1's p orbital along the axis of Vzz holds 0.92 electrons, and the two across it 0.77 each on average; B4's p orbital along the axis of Vzz holds 0.90 electrons, and the two across it 0.77 each on average; B5's p orbital along the axis of Vzz holds 0.91 electrons, and the two across it 0.77 each on average. These counts move charge from anions to cations, so they compare only between sites with like neighbours, and to about 0.03 electron. In our tests an imbalance of under 0.2 electron followed the gradient poorly.", "At Ba and Sr, a coarser mesh of k-points may change the gradient by up to a quarter, or by 0.04 × 10²¹ V/m² where it is small.", "The remaining notes are on the crystal's structure and ground state.", "The ground state's bands, in r²SCAN, touch or overlap only slightly, and that functional can close a real gap."]}, "run_times": {"this_property": ["r²SCAN single point with electric field gradients, 2 runs (21 atoms): 6 s (392 k-points) and 9 s (864 k-points) on 16 vCPUs (AMD EPYC).", "r²SCAN single point (21 atoms, 392 k-points): 7 s on 16 vCPUs (AMD EPYC).", "Together these used 5.9 vCPU-minutes."]}}